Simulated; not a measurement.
{"formula": "Sc4MnZn", "space_group": "P-1", "property": "relaxed structure and formation energy", "method": {"name": "r²SCAN", "program": "dft", "known_error": "On magnetic metals in our tests, it missed measured formation enthalpies by 0.08 eV per atom and volumes by 2% on average. Its competing phases and elements may have used any of our builds. Put on one zero, their energies agreed within 0.13 meV per atom in nine of ten, but about one magnetic run in fifty ended in another state."}, "notes": ["The hull is built from a list of measured and predicted phases of these elements, in the same method. Most of those were relaxed by a learned potential and then loosely by DFT, which in a few left the potential's cell as it was.", "In our tests the cohesive energies of 22 transition metals missed by 0.4 eV per atom on average, and a compound carries its elements' errors in proportion.", "The states at the Fermi level are averaged over about 0.1 eV.", "A label such as Sc1 counts that element's sites, in the structure's order.", "The formation energy is relative to hcp Sc (ferromagnetic in r²SCAN, unlike the real metal; the moments lower that metal by about 40 meV per Sc atom), antiferromagnetic δ-Mn (lower in r²SCAN than its usual form) and hcp Zn.", "Our list of phases has no other structure of this formula, so none was compared.", "r²SCAN can give a metal moments that are too large, or that the real one lacks, and can choose the wrong order."], "structure": {"cell": {"a": 6.091, "b": 6.104, "c": 7.395, "alpha": 104.81, "beta": 96.78, "gamma": 105.14}, "sites": [["Sc", "2i", 0.0334, 0.3571, 0.3018], ["Sc", "2i", 0.1247, 0.8698, 0.317], ["Sc", "2i", 0.3013, 0.114, 0.0005], ["Sc", "2i", 0.422, 0.3718, 0.6695], ["Mn", "2i", 0.2319, 0.554, 0.9972], ["Zn", "2i", 0.4101, 0.8496, 0.6485]], "relaxed_in": "r²SCAN", "before_relaxation": {"source": "a guess, made by putting other elements into a known structure and scaling its cell", "space_group": "C2/c", "cell": {"a": 8.098, "b": 11.606, "c": 5.529, "beta": 106.98}, "sites": [["Sc", "8f", 0.1048, 0.1644, 0.0488], ["Sc", "8f", 0.2256, 0.4188, 0.3846], ["Mn", "4e", 0, 0.0014, 0.25], ["Zn", "4e", 0, 0.6262, 0.25]]}}, "values": {"formation_energy_eV_per_atom": -0.115, "energy_above_hull_meV_per_atom": 67, "cohesive_energy_eV_per_atom": 3.58, "band_gap_eV": 0.0, "states_at_fermi_level_per_eV_per_atom": 0.9, "unenhanced_sommerfeld_coefficient_mJ_per_K2_per_mol_of_atoms": 2.13, "density_g_per_cm3": 3.96, "volume_Å3_per_atom": 20.96, "magnetic_order": "antiferromagnetic", "kind_of_order_is_decided_in_this_method": true, "net_moment_μB_per_formula_unit": 0.0, "dimensions_of_bonding": 3, "is_polar": false, "nearest_neighbours_Å": {"Mn–Mn": 2.74, "Sc–Zn": 2.78, "Sc–Mn": 2.83}, "neighbours": {"Sc1": "2 Zn at 2.78 and 3.46 Å, 2 Mn at 2.83 and 3.04 Å and 9 Sc at 3.00 to 3.58 Å", "Sc2": "2 Zn at 2.85 and 2.88 Å, 2 Mn at 2.90 and 3.10 Å and 9 Sc at 3.00 to 3.57 Å", "Sc3": "3 Mn (1 at 2.83, 1 at 3.03 and 1 at 3.33 Å), 2 Zn at 2.88 and 2.94 Å and 8 Sc at 3.09 to 3.57 Å", "Sc4": "3 Zn (1 at 2.84, 1 at 2.98 and 1 at 3.13 Å), 2 Mn at 2.90 Å and 9 Sc at 3.25 to 3.58 Å", "Mn": "1 Mn at 2.74 Å and 9 Sc at 2.83 to 3.33 Å", "Zn": "9 Sc at 2.78 to 3.46 Å and 1 Zn at 3.31 Å"}, "shortest_distances_of_other_pairs_Å": {"Mn–Zn": 3.62}, "lowest_mixture_of_other_formulas": [{"formula": "Sc2Zn", "space_group": "Pnma", "share_of_atoms": 0.5, "formation_energy_eV_per_atom": -0.295, "structure_is_from": "OQMD"}, {"formula": "ScMn2", "space_group": "Fd-3m", "share_of_atoms": 0.25, "formation_energy_eV_per_atom": -0.138, "structure_is_by_analogy": true}, {"formula": "Sc", "share_of_atoms": 0.25}], "energy_above_that_mixture_meV_per_atom": 67}, "notes_on_the_results": {"notes": ["A learned potential took the first steps in at least one of the crystal's relaxations, and DFT finished the one that gave this structure. No distortion of lower symmetry was looked for, except any that an order of spins or orbitals brings, so the crystal may be unstable against one.", "The crystal's relaxation began in space group C2/c with 12 atoms in the primitive cell, and didn't keep that symmetry."]}, "run_times": {"relaxation_and_ground_state": ["The learned potential PET-OMat, first guess at the structure, which DFT may not use (12 atoms): 13 s on 4 vCPUs (AMD EPYC).", "r²SCAN single point, 2 runs (12 atoms, 36 k-points, spin-polarised): 46 to 50 s each on 4 vCPUs (AMD EPYC).", "r²SCAN single point, 8 runs (12 atoms, spin-polarised, light settings): from 25 s (144 k-points) to 33 s (160 k-points) on 16 vCPUs (AMD EPYC), summing to 3.9 min.", "r²SCAN relaxation, 12 runs (spin-polarised): from 24 s (12 atoms, 192 k-points, 2 steps) to 4.6 min (24 atoms, 80 k-points, 15 steps) on 16 vCPUs (AMD EPYC), summing to 19 min.", "r²SCAN single point (12 atoms, 135 k-points, light settings): 24 s on 4 vCPUs (AMD EPYC).", "r²SCAN single point, 33 runs (spin-polarised): from 12 s (12 atoms, 150 k-points, light settings) to 3.2 min (48 atoms, 80 k-points, light settings) on 16 vCPUs (AMD EPYC), summing to 24 min.", "r²SCAN relaxation, 5 runs (24 atoms, spin-polarised): from 1.7 min (84 k-points, 2 steps) to 3.7 min (112 k-points, 9 steps) on 16 vCPUs (Intel Xeon), summing to 14 min.", "r²SCAN single point, 6 runs (24 atoms, spin-polarised): from 2.1 min (192 k-points) to 6.6 min (432 k-points) on 16 vCPUs (Intel Xeon), summing to 24 min.", "r²SCAN single point, 20 runs (spin-polarised, light settings): from 61 s (12 atoms, 144 k-points) to 11 min (24 atoms, 72 k-points) on 4 vCPUs (Intel Xeon), summing to 99 min.", "r²SCAN single point with band energies (24 atoms, 192 k-points, bands at 246 k-points, spin-polarised): 5.2 min on 16 vCPUs (Intel Xeon).", "Together these used 31 vCPU-hours."]}}